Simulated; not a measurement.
{"film": "amorphous In–Ga–Zn oxide (In:Ga:Zn = 10:1:1)", "defect": "one H in an oxygen vacancy", "series": "Single H atoms in oxygen vacancies in amorphous In–Ga–Zn oxide (In:Ga:Zn = 10:1:1), from site to site", "method": "Plane-wave PAW DFT in our DFT code, at the one k-point (¼, ¼, ¼) and at the film's own fixed lattice. r²SCAN found the structures, with the middle of a smooth cutoff at 330 eV in the searches and then at 540 eV. HSE06, DD-PBE0 and HISS are single points at those structures, at 510 eV. DD-PBE0 has 1/ε∞ = 0.25 of exact exchange, by the film's calculated ε∞, and HISS is a double range-separated hybrid. An even number of electrons was relaxed without spin, and then tested for a lower magnetic state in r²SCAN, but in the hybrids only at saddles with a narrow gap. \"HSE06, relaxed\" is no single point, but has each structure converged again in HSE06. At each charge DFT relaxed starting structures about the site, and for a full shell that stayed there a learned potential proposed more. The lowest form at the site was taken, which needn't be the lowest in the cell. Where hops were searched, it then settled, step by step, into any lower minimum that it reaches with its electrons kept, either over less than 0.2 eV or, if that minimum is no hop away, by a way no higher than its lowest hop. Values are for the settled form unless they say otherwise. Only forms with the H on metal were searched, and a hydroxyl beside trapped electrons may lie lower. Further electrons count as the defect's if a metal within 4.2 Å of the H has a good share of them, so their trap may be a new bond beside it. Some starts at −1 moved metals or an O by 1 to 3 Å to make room for one, and how fast such a form arises is unknown. The learned potential followed up only the first round of those starts, and only where that gave a new or lower form. A formation energy has the Fermi level at the conduction edge, counts O from ½O₂ and H from ½H₂ at rest, and has Kumagai and Oba's correction for a charge's images. A level (q/q′) is the Fermi level at which those charges tie. Levels are counted from the same method's conduction edge in the perfect cell, with its atoms at rest, so a negative one is in the gap and a positive one in the band. That edge is at Γ, from a 2×2×2 mesh. Electrons that spread over more than a quarter of the atoms are the band's, and give no value. Atoms' shares and charges, lengths and harmonic wavenumbers are r²SCAN's. A free energy adds the ideal gas and three modes for each atom that comes or goes, and no other change in the film's vibrations or edges. To see whether the glass itself had relaxed, each full shell's form was undone, with any missing O put back in the best of up to 25 holes. A form one hop away wasn't, and may include such a gain. It's the end of one of the lowest few hops, and others may end lower. In, Ga and Zn count as bonded to O within 2.65, 2.35 and 2.5 Å, and to H within 2.45, 2.2 and 2.25. A bond to O is broken or made if it passes that by 0.15 Å on both sides. Coordinates are in Å from the O, the vacant site, the H or the middle of two H.", "film's_making": "The film is modelled by 7 cubic, periodic and stoichiometric cells of 177 atoms, with no surface and no hydrogen of their own. A learned potential cooled each from a melt, at 30 K/ps from 1,900 to 700 K, at no pressure. Most compositions were cooled more slowly, but those like this one then tend to crystallise. 1 more of this film's cells was dropped for beginning to crystallise. r²SCAN relaxed the cells to zero pressure, though a cube keeps a shear stress of about 1 GPa, and aged them: it put a vacancy (neutral, and +2) or a proton at each O, or a hydride beside each metal atom, relaxed, undid that and relaxed again, and kept any form that was over 0.04 eV lower with no O–O or metal–metal bond. A wider search can still find lower ones. A sputtered or ALD film isn't made so, and its structure may differ.", "known_errors": "At 34 sites r²SCAN's search was repeated with twice the effort and another seed. Of their 60 forms, 49 kept their energy within 0.05 eV. Seven came out lower, by up to 0.4 eV (about 30% of r²SCAN's gap), and four higher, by up to 0.75. Forms in five compositions were relaxed again in cells eight times as large, in r²SCAN at the lower cutoff and with no new search. Some bare vacancies then gave their electrons to the band, and fell by 0.4 to 1.5 eV (30% of r²SCAN's gap or more), so the small cell can hold forms that a film wouldn't. They were all three neutral ones whose filled level lay within 0.3 eV of the conduction edge, three of 13 from there to 0.7, and seven of nine at +1 within 0.6, but none of 13 deeper forms. With electrons kept at the defect, 39 levels moved by 0.05 eV (root mean square; 4% of that gap), and 81 formation energies by 0.06, but 20 others, in which more than five atoms move over 0.5 Å, by 0.18 (15%). At the same structures, 16 r²SCAN levels differed in VASP by 0.04 eV, and 40 formation energies by 0.07 (root mean squares; 3 and 5% of the gap). From each method's conduction edge, 29 levels lay on average 0.57 eV higher in r²SCAN than in the RPA with G₀W₀'s edge, and 0.40 higher in HSE06 (19 and 14% of G₀W₀'s gap). DD-PBE0's and HISS's differed from the RPA's by 2 and 5% of it (root mean squares), though their gaps are 17% wider. Those tests were made before starts that rearrange the film were added at −1. With about twice the starts, that form's energy then stayed within 0.05 eV at 11 of 16 sites, fell at two, by up to 0.7 eV (about half of r²SCAN's gap), and rose at three, by up to 0.5. In cells eight times as large, 20 forms with two electrons trapped beside one H were relaxed again too. Five of the nine whose filled level lay over r²SCAN's conduction edge or within 0.3 eV of it gave them to the band, but none of 11 deeper ones. With their electrons kept, their levels moved by 0.05 eV (root mean square; 3% of r²SCAN's gap). ", "lab_check": "We found no measured thermodynamic level or formation energy of this defect in an amorphous film, so those and their trends with composition are unchecked. In crystalline ZnO, r²SCAN makes H on an O site a shallow donor, as is observed. Five of hydrogen's harmonic wavenumbers in crystalline ZnO and In₂O₃ were 5.3% from measured ones in r²SCAN (root mean square, with the stretches' anharmonicity taken out), which just misses our bar of 5%. This defect's two were 8% low and 5% high. HSE06's gap of amorphous InGaZnO₄ is 21% under measured ones, and DD-PBE0's and HISS's are 8 to 9% over.", "cell": {"atoms": "In60 Ga6 Zn6 O105", "side_Å": 13.43, "film's_density_g/cm³": 6.57}, "site": "cell 7, site 116 (In3Ga), an O that was chosen at random, apart from its cell's others", "that_O_in_the_perfect_film": {"its_metals_(and_how_many_O_each_has)": "Ga at 1.86 Å (5 O), In at 2.18 Å (5 O), In at 2.24 Å (6 O), In at 2.28 Å (5 O)", "Bader_charge_e": -1.32, "electron's_potential_energy_over_the_mean_at_O_eV": -0.59, "atoms_within_3.5_Å_xyz": "O 0.00 0.00 0.00; Ga -0.31 1.62 0.86; In 0.27 -2.03 0.76; In 1.14 -0.27 -1.91; In -2.06 -0.36 -0.91; O 1.51 -2.09 -0.87; O -2.36 1.44 0.04; O -1.66 -2.33 -0.12; O -0.98 -0.50 -2.68; O 1.57 2.02 1.47; O -0.83 1.35 2.61; O -1.00 -1.71 2.60; O 0.82 1.63 -2.82; O -0.46 3.35 0.25"}, "cell's_gap_eV": {"r²SCAN": 1.16, "HSE06": 2.12, "DD-PBE0": 2.81, "HISS": 3.02, "HSE06, relaxed": 2.11}, "calculated_static_permittivity_in_the_correction": 14.6, "charges": [{"charge": "+1", "starting_structures": "28", "hydrogen_is": "H on metal", "hydrogen": [{"nearest_O_Å": 2.64, "its_metals": "Ga at 1.64 Å (4 O), In at 2.14 Å (5 O)", "Bader_charge_e": -0.49}], "from_the_chosen_site_Å": 0.35, "film's_change": {"furthest_move": "O by 0.71 Å", "move_over_0.5_Å": "1 O and 1 In", "bonds_broken": "2 In–O", "bonds_made": "3 In–O"}, "atoms_within_3.5_Å_xyz": "H 0.00 0.00 0.00; Ga -0.44 1.29 0.92; In 1.06 -0.54 -1.77; In -2.29 -0.71 -0.89; O -2.42 1.04 0.16; O 1.44 1.70 1.56; O 1.33 -2.30 -0.67; O -1.04 -0.79 -2.51; O -0.90 0.96 2.68; O 0.74 1.34 -2.67; O -1.77 -2.53 -0.04; In 0.16 -2.96 0.88; O -0.63 3.03 0.32; O 3.03 0.24 -1.38; In 3.15 1.29 0.45", "H's_wavenumbers_cm⁻¹": [1610, 778, 659], "formation_energy_eV": {"r²SCAN": 2.98, "HSE06": 2.95, "DD-PBE0": 3.26, "HISS": 3.56}, "of_which_the_images'_correction_in_r²SCAN_eV": 0.06, "to_add_for_a_free_energy_eV": {"for its O, against 0.2 bar of O₂": {"100 °C": -0.39}, "for its H, against 0.05 bar of H₂": {"100 °C": 0.3}, "note": "Those two gases can't be in equilibrium together. In H₂, water sets a far lower potential for O, which wasn't calculated."}}, {"charge": "0", "starting_structures": "7, of which 5 gave electrons to the conduction band", "hydrogen_is": "H on metal", "hydrogen": [{"nearest_O_Å": 2.614, "its_metals": "Ga at 1.64 Å (4 O), In at 2.16 Å (5 O)", "Bader_charge_e": -0.5}], "trapped_electrons": {"of_the_highest_filled_level": "In with 3 O has 40% (and gains 0.57 e)"}, "from_the_chosen_site_Å": 0.41, "film's_change": {"furthest_move": "In by 1.35 Å", "move_over_0.5_Å": "1 In and 1 Zn", "bonds_broken": "4 In–O", "bonds_made": "2 In–O"}, "trapped_electrons'_Kohn–Sham_level_eV": {"r²SCAN": -0.23, "HSE06": -0.72, "DD-PBE0": -1.38, "HISS": -1.28, "HSE06, relaxed": -0.84}, "formation_energy_eV": {"r²SCAN": 4.67, "HSE06": 4.49, "DD-PBE0": 4.5, "HISS": 4.78, "HSE06, relaxed": 4.53}}, {"charge": "−1", "starting_structures": "74, of which 44 gave electrons to the conduction band and 5 trapped their charge elsewhere in the film", "hydrogen_is": "H on metal", "hydrogen": [{"nearest_O_Å": 2.705, "its_metals": "In at 1.74 Å (4 O)", "Bader_charge_e": -0.36}], "trapped_electrons": {"of_the_highest_filled_level": "Ga with 3 O has 23% (and gains 0.84 e), In with 4 O has 11% (and gains 0.35 e)", "closest_of_those_metals": "Ga–In at 2.81 Å, against 3.19 in the perfect film"}, "from_the_chosen_site_Å": 2.49, "film's_change": {"furthest_move": "O by 0.87 Å", "move_over_0.5_Å": "1 O", "bonds_made": "1 In–O"}, "atoms_within_3.5_Å_xyz": "H 0.00 0.00 0.00; In -1.05 -1.13 -0.80; O 0.97 1.37 2.12; O -0.01 2.73 -0.36; O -0.18 -1.16 -2.73; Ga -1.76 2.20 -1.01; O -0.74 -2.85 0.55; O -2.66 -0.97 1.01; In 2.90 -0.31 0.81; O 2.38 -1.82 -0.66; O 1.68 -1.53 2.07; Zn 1.28 -2.89 0.49; In 1.67 2.36 -1.54; O -2.43 2.11 0.75; In -0.65 2.58 2.00; O 3.11 0.88 -0.97; Ga -1.68 -2.15 2.04", "H's_wavenumbers_cm⁻¹": [1722, 556, 517], "trapped_electrons'_Kohn–Sham_level_eV": {"r²SCAN": -0.38, "HSE06": -0.95, "DD-PBE0": -1.61, "HISS": -1.52}, "formation_energy_eV": {"r²SCAN": 5.02, "HSE06": 4.7, "DD-PBE0": 4.4, "HISS": 4.77}, "of_which_the_images'_correction_in_r²SCAN_eV": 0.1, "to_add_for_a_free_energy_eV": {"for its O, against 0.2 bar of O₂": {"100 °C": -0.39}, "for its H, against 0.05 bar of H₂": {"100 °C": 0.28}, "note": "Those two gases can't be in equilibrium together. In H₂, water sets a far lower potential for O, which wasn't calculated."}}], "level_(+1/−1)_from_the_conduction_edge_eV": {"r²SCAN": 1.02, "HSE06": 0.88, "DD-PBE0": 0.57, "HISS": 0.6}, "stable_charge_at_the_conduction_edge,_before_any_hop": {"r²SCAN": "+1", "HSE06": "+1", "DD-PBE0": "+1", "HISS": "+1"}, "those_methods_agree_on_it": true, "formation_energy_of_this_site's_vacancy_with_no_H,_before_any_settling_elsewhere,_by_charge_eV": {"+2": {"r²SCAN": 3.27, "HSE06": 3.31, "DD-PBE0": 3.94, "HISS": 4.35}, "0": {"r²SCAN": 3.92, "HSE06": 3.7, "DD-PBE0": 3.72, "HISS": 4.15}}, "energy_of_filling_it_from_H₂,_for_each_H,_with_electrons_at_the_conduction_edge_eV": {"from charge 0 to +1": {"r²SCAN": -0.94, "HSE06": -0.75, "DD-PBE0": -0.46, "HISS": -0.58}, "from charge +2 to +1": {"r²SCAN": -0.29, "HSE06": -0.36, "DD-PBE0": -0.67, "HISS": -0.78}}, "repeats": [{"method": "Exact exchange with RPA correlation in our DFT code, on r²SCAN's orbitals, with a screening cutoff of 200 eV and at the same k-point and structures. The program warns of so coarse a mesh, but in one InGaZnO₄ cell a 2×2×2 one moved a level and two barriers by under 0.01 eV (about 1% of a barrier). The gap and the edge are G₀W₀'s, on r²SCAN, with a 2×2×2 mesh and a screening cutoff of 100 eV, and the images' correction is r²SCAN's.", "cell's_gap_eV": 2.36, "level_(+1/−1)_from_the_conduction_edge_eV": 0.55}], "notes": ["At charge +1, relaxing in HSE06 led to another structure, with a move of 0.6 Å, so that has no value.", "At charge 0, in r²SCAN, the highest filled level lies over the conduction edge or within 0.6 eV of it, so in a larger cell the band may take its electrons.", "At charge −1, relaxing in HSE06 led to another structure, with a move of 0.6 Å, so that has no value.", "At charge −1, a start whose charge was trapped further off, and so doesn't count as this defect's, lay 0.8 eV lower in the search.", "HSE06's relaxation of the perfect film moved an atom by 0.6 Å, so its formation energies may include a change of the film's own."], "note_on_the_runs": "A run of rough relaxations has up to four, with the time of all and the steps of the longest.", "run_times": ["rough r²SCAN relaxations of a search, in our DFT code, 18 runs (177 atoms): 40 to 518 s each on 8 vCPUs (AMD EPYC, Intel Xeon).", "relaxations with a learned potential, and not DFT, 2 runs (177 atoms): 8 to 12 s each on one shared H100.", "rough r²SCAN relaxations of a search, in our DFT code, 32 runs (177 atoms): 126 to 2,771 s each on 4 vCPUs (AMD EPYC, AMD EPYC 9755, Intel Xeon).", "r²SCAN relaxation and single point, in our DFT code, 3 runs (177 atoms): 263 to 1,049 s each on 8 vCPUs (Intel Xeon).", "single points in HSE06, DD-PBE0, HISS, with the search for lower states, in our DFT code (177 atoms): 2,507 s on 16 vCPUs (Intel Xeon).", "HSE06 relaxation and single point, in our DFT code (177 atoms): 2,863 s on 16 vCPUs (Intel Xeon).", "r²SCAN force constants by finite differences, in our DFT code, 3 runs (177 atoms): 217 to 288 s each on 8 vCPUs (AMD EPYC, AMD EPYC 9755).", "single points in HSE06, DD-PBE0, HISS, with the search for lower states, in our DFT code, 2 runs (177 atoms): 44 to 150 s each on one H100.", "HSE06 relaxation and single point, in our DFT code, 2 runs (177 atoms): 35 to 64 s each on one H100.", "the molecule O₂ in each method, in our DFT code (2 atoms): 82 s on one H200.", "the molecule H₂ in each method, in our DFT code (2 atoms): 65 s on one H200.", "single point with r²SCAN, then GW, in our DFT code (177 atoms): 49 s on one H100.", "single point with r²SCAN, then the RPA, in our DFT code, 2 runs (177 atoms): 367 to 375 s each on one H100.", "rough r²SCAN relaxations of a search, in our DFT code (177 atoms): 9 s on one H200.", "r²SCAN relaxation and single point, in our DFT code (177 atoms): 16 s on one H200.", "single points in HSE06, DD-PBE0, HISS, with the search for lower states, in our DFT code (177 atoms): 48 s on one H200.", "HSE06 relaxation and single point, in our DFT code (177 atoms): 28 s on one H200.", "single points in r²SCAN, HSE06, DD-PBE0, HISS, with the search for lower states, in our DFT code (177 atoms): 148 s on one H200.", "single points in HSE06, with the search for lower states, in our DFT code (177 atoms): 44 s on one H200."]}